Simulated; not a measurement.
{"formula": "Nb2CAs", "space_group": "P6_3/mmc", "property": "optical phonons", "units": {"highest phonon at Γ without LO–TO splitting": "cm⁻¹", "highest phonon at Γ with LO–TO splitting": "cm⁻¹"}, "notes": ["The starting structure is a calculated one from the Materials Project, with 8 atoms in the primitive cell.", "A method without structure_from relaxed the crystal itself. Its time sums all of its runs on this crystal, with any search of magnetic orders. A method with structure_from starts from that ground state, whose runs its time leaves out, and so does one with relaxed_again_from, which then relaxes the crystal by its own method. Runs on elements and free atoms, which many crystals share, are mostly left out too. Machines differ, so like runs' times can differ severalfold. K-points are counted before symmetry."], "calculated": {"learned potentials": [{"method": "PET-MAD, harmonic, on a structure that the potential relaxed and DFT didn't", "program": "the learned potential PET-MAD", "relaxed_again_from": "r²SCAN", "calculation": "harmonic phonons in a learned potential", "values": {"highest phonon at Γ without LO–TO splitting": 535}, "vCPU_hours": 0.07, "longest_run": "phonopy, phonon spectrum and thermal properties from given force constants (8 atoms): 1 s on 4 vCPUs (AMD EPYC)"}, {"method": "PET-OMAD, harmonic, on a structure that the potential relaxed and DFT didn't", "program": "the learned potential PET-OMAD", "relaxed_again_from": "r²SCAN", "calculation": "harmonic phonons in a learned potential", "values": {"highest phonon at Γ without LO–TO splitting": 603}, "vCPU_hours": 0.056, "longest_run": "phonopy, phonon spectrum and thermal properties from given force constants (8 atoms): 2 s on 4 vCPUs (AMD EPYC)"}, {"method": "PET-OMat, harmonic, on a structure that the potential relaxed and DFT didn't", "program": "the learned potential PET-OMat", "relaxed_again_from": "r²SCAN", "calculation": "harmonic phonons in a learned potential", "values": {"highest phonon at Γ without LO–TO splitting": 591}, "vCPU_hours": 0.052, "longest_run": "phonopy, phonon dispersion from given force constants (8 atoms): 2 s on 4 vCPUs (AMD EPYC)"}], "the local density approximation": [{"method": "LDA", "program": "our DFT code", "structure_from": "LDA", "calculation": "lattice dynamics at Γ", "qualified_as": {"highest phonon at Γ with LO–TO splitting": "the same as without the splitting, since it is a metal in LDA"}, "values": {"highest phonon at Γ without LO–TO splitting": 637, "highest phonon at Γ with LO–TO splitting": 637}, "vCPU_hours": 0.37, "longest_run": "Our DFT code, LDA DFPT Γ-point phonons with their ground state (8 atoms, 1,125 k-points): 83 s on 16 vCPUs (Intel Xeon)"}], "GGAs": [{"method": "AM05", "program": "VASP 6.6.1", "structure_from": "AM05", "calculation": "lattice dynamics at Γ", "qualified_as": {"highest phonon at Γ with LO–TO splitting": "the same as without the splitting, since it is a metal in AM05"}, "values": {"highest phonon at Γ without LO–TO splitting": 633, "highest phonon at Γ with LO–TO splitting": 633}}, {"method": "BLYP", "program": "our DFT code", "structure_from": "BLYP", "calculation": "lattice dynamics at Γ", "qualified_as": {"highest phonon at Γ with LO–TO splitting": "the same as without the splitting, since it is a metal in BLYP"}, "values": {"highest phonon at Γ without LO–TO splitting": 553, "highest phonon at Γ with LO–TO splitting": 553}, "vCPU_hours": 0.25, "longest_run": "Our DFT code, BLYP DFPT Γ-point phonons with their ground state (8 atoms, 900 k-points): 56 s on 16 vCPUs (AMD EPYC)"}, {"method": "PBE", "program": "our DFT code", "structure_from": "PBE", "calculation": "lattice dynamics at Γ", "qualified_as": {"highest phonon at Γ with LO–TO splitting": "the same as without the splitting, since it is a metal in PBE"}, "values": {"highest phonon at Γ without LO–TO splitting": 601, "highest phonon at Γ with LO–TO splitting": 601}, "vCPU_hours": 0.18, "longest_run": "Our DFT code, PBE DFPT Γ-point phonons with their ground state (8 atoms, 900 k-points): 40 s on 16 vCPUs (AMD EPYC)"}, {"method": "PBEsol", "program": "our DFT code", "structure_from": "PBEsol", "calculation": "lattice dynamics at Γ", "qualified_as": {"highest phonon at Γ with LO–TO splitting": "the same as without the splitting, since it is a metal in PBEsol"}, "values": {"highest phonon at Γ without LO–TO splitting": 627, "highest phonon at Γ with LO–TO splitting": 627}, "vCPU_hours": 0.41, "longest_run": "Our DFT code, PBEsol DFPT Γ-point phonons with their ground state (8 atoms, 1,125 k-points): 93 s on 16 vCPUs (Intel Xeon)"}, {"method": "PBEsol, harmonic, on the crystal relaxed again in that", "program": "our DFT code", "relaxed_again_from": "r²SCAN", "calculation": "harmonic phonons", "values": {"highest phonon at Γ without LO–TO splitting": 627}, "vCPU_hours": 3.1, "longest_run": "Our DFT code, PBEsol single point (16 atoms, 768 k-points): 78 s on 16 vCPUs (Intel Xeon)"}, {"method": "revPBE", "program": "our DFT code", "structure_from": "revPBE", "calculation": "lattice dynamics at Γ", "qualified_as": {"highest phonon at Γ with LO–TO splitting": "the same as without the splitting, since it is a metal in revPBE"}, "values": {"highest phonon at Γ without LO–TO splitting": 592, "highest phonon at Γ with LO–TO splitting": 592}, "vCPU_hours": 0.23, "longest_run": "Our DFT code, revPBE DFPT Γ-point phonons with their ground state (8 atoms, 900 k-points): 51 s on 16 vCPUs (AMD EPYC)"}, {"method": "RPBE", "program": "our DFT code", "structure_from": "RPBE", "calculation": "lattice dynamics at Γ", "qualified_as": {"highest phonon at Γ with LO–TO splitting": "the same as without the splitting, since it is a metal in RPBE"}, "values": {"highest phonon at Γ without LO–TO splitting": 589, "highest phonon at Γ with LO–TO splitting": 589}, "vCPU_hours": 0.2, "longest_run": "Our DFT code, RPBE DFPT Γ-point phonons with their ground state (8 atoms, 900 k-points): 46 s on 16 vCPUs (AMD EPYC)"}], "GGAs with dispersion forces": [{"method": "BEEF-vdW", "program": "VASP 6.6.1", "structure_from": "BEEF-vdW", "calculation": "lattice dynamics at Γ", "qualified_as": {"highest phonon at Γ with LO–TO splitting": "the same as without the splitting, since it is a metal in BEEF-vdW"}, "values": {"highest phonon at Γ without LO–TO splitting": 597, "highest phonon at Γ with LO–TO splitting": 597}}, {"method": "optB86b-vdW", "program": "VASP 6.6.1", "structure_from": "optB86b-vdW", "calculation": "lattice dynamics at Γ", "qualified_as": {"highest phonon at Γ with LO–TO splitting": "the same as without the splitting, since it is a metal in optB86b-vdW"}, "values": {"highest phonon at Γ without LO–TO splitting": 615, "highest phonon at Γ with LO–TO splitting": 615}}, {"method": "optB88-vdW", "program": "VASP 6.6.1", "structure_from": "optB88-vdW", "calculation": "lattice dynamics at Γ", "qualified_as": {"highest phonon at Γ with LO–TO splitting": "the same as without the splitting, since it is a metal in optB88-vdW"}, "values": {"highest phonon at Γ without LO–TO splitting": 596, "highest phonon at Γ with LO–TO splitting": 596}}, {"method": "PBE+D3", "program": "our DFT code", "structure_from": "PBE+D3", "calculation": "lattice dynamics at Γ", "qualified_as": {"highest phonon at Γ with LO–TO splitting": "the same as without the splitting, since it is a metal in PBE+D3"}, "values": {"highest phonon at Γ without LO–TO splitting": 628, "highest phonon at Γ with LO–TO splitting": 628}, "vCPU_hours": 0.42, "longest_run": "Our DFT code, PBE+D3 DFPT Γ-point phonons with their ground state (8 atoms, 1,125 k-points): 95 s on 16 vCPUs (Intel Xeon)"}, {"method": "rev-vdW-DF2", "program": "VASP 6.6.1", "structure_from": "rev-vdW-DF2", "calculation": "lattice dynamics at Γ", "qualified_as": {"highest phonon at Γ with LO–TO splitting": "the same as without the splitting, since it is a metal in rev-vdW-DF2"}, "values": {"highest phonon at Γ without LO–TO splitting": 612, "highest phonon at Γ with LO–TO splitting": 612}}, {"method": "revPBE+D3", "program": "our DFT code", "structure_from": "revPBE+D3", "calculation": "lattice dynamics at Γ", "qualified_as": {"highest phonon at Γ with LO–TO splitting": "the same as without the splitting, since it is a metal in revPBE+D3"}, "values": {"highest phonon at Γ without LO–TO splitting": 644, "highest phonon at Γ with LO–TO splitting": 644}, "vCPU_hours": 0.44, "longest_run": "Our DFT code, revPBE+D3 DFPT Γ-point phonons with their ground state (8 atoms, 1,125 k-points): 98 s on 16 vCPUs (AMD EPYC)"}, {"method": "rVV10", "program": "VASP 6.6.1", "structure_from": "rVV10", "calculation": "lattice dynamics at Γ", "qualified_as": {"highest phonon at Γ with LO–TO splitting": "the same as without the splitting, since it is a metal in rVV10"}, "values": {"highest phonon at Γ without LO–TO splitting": 581, "highest phonon at Γ with LO–TO splitting": 581}}, {"method": "vdW-DF-cx", "program": "VASP 6.6.1", "structure_from": "vdW-DF-cx", "calculation": "lattice dynamics at Γ", "qualified_as": {"highest phonon at Γ with LO–TO splitting": "the same as without the splitting, since it is a metal in vdW-DF-cx"}, "values": {"highest phonon at Γ without LO–TO splitting": 625, "highest phonon at Γ with LO–TO splitting": 625}}, {"method": "vdW-DF2", "program": "VASP 6.6.1", "structure_from": "vdW-DF2", "calculation": "lattice dynamics at Γ", "qualified_as": {"highest phonon at Γ with LO–TO splitting": "the same as without the splitting, since it is a metal in vdW-DF2"}, "values": {"highest phonon at Γ without LO–TO splitting": 534, "highest phonon at Γ with LO–TO splitting": 534}}, {"method": "vdW-DF3-opt2", "program": "VASP 6.6.1", "structure_from": "vdW-DF3-opt2", "calculation": "lattice dynamics at Γ", "qualified_as": {"highest phonon at Γ with LO–TO splitting": "the same as without the splitting, since it is a metal in vdW-DF3-opt2"}, "values": {"highest phonon at Γ without LO–TO splitting": 615, "highest phonon at Γ with LO–TO splitting": 615}}], "meta-GGAs": [{"method": "LAK", "program": "VASP 6.6.1", "structure_from": "LAK", "calculation": "lattice dynamics at Γ", "qualified_as": {"highest phonon at Γ with LO–TO splitting": "the same as without the splitting, since it is a metal in LAK"}, "values": {"highest phonon at Γ without LO–TO splitting": 582, "highest phonon at Γ with LO–TO splitting": 582}}, {"method": "MS2", "program": "VASP 6.6.1", "structure_from": "MS2", "calculation": "lattice dynamics at Γ", "qualified_as": {"highest phonon at Γ with LO–TO splitting": "the same as without the splitting, since it is a metal in MS2"}, "values": {"highest phonon at Γ without LO–TO splitting": 625, "highest phonon at Γ with LO–TO splitting": 625}}, {"method": "OFR2", "program": "VASP 6.6.1", "structure_from": "OFR2", "calculation": "lattice dynamics at Γ", "qualified_as": {"highest phonon at Γ with LO–TO splitting": "the same as without the splitting, since it is a metal in OFR2"}, "values": {"highest phonon at Γ without LO–TO splitting": 605, "highest phonon at Γ with LO–TO splitting": 605}}, {"method": "revTPSS", "program": "VASP 6.6.1", "structure_from": "revTPSS", "calculation": "lattice dynamics at Γ", "qualified_as": {"highest phonon at Γ with LO–TO splitting": "the same as without the splitting, since it is a metal in revTPSS"}, "values": {"highest phonon at Γ without LO–TO splitting": 629, "highest phonon at Γ with LO–TO splitting": 629}}, {"method": "r²SCAN", "program": "our DFT code", "structure_from": "r²SCAN", "calculation": "lattice dynamics at Γ", "qualified_as": {"highest phonon at Γ with LO–TO splitting": "the same as without the splitting, since it is a metal in r²SCAN"}, "values": {"highest phonon at Γ without LO–TO splitting": 597, "highest phonon at Γ with LO–TO splitting": 597}, "vCPU_hours": 1.5, "longest_run": "Our DFT code, r²SCAN DFPT Γ-point phonons with their ground state (8 atoms, 1,125 k-points): 5.5 min on 16 vCPUs (Intel Xeon)"}, {"method": "r²SCAN+D3", "program": "our DFT code", "structure_from": "r²SCAN+D3", "calculation": "lattice dynamics at Γ", "qualified_as": {"highest phonon at Γ with LO–TO splitting": "the same as without the splitting, since it is a metal in r²SCAN+D3"}, "values": {"highest phonon at Γ without LO–TO splitting": 611, "highest phonon at Γ with LO–TO splitting": 611}, "vCPU_hours": 1.3, "longest_run": "Our DFT code, r²SCAN+D3 DFPT Γ-point phonons with their ground state (8 atoms, 1,125 k-points): 4.9 min on 16 vCPUs (Intel Xeon)"}, {"method": "r²SCAN+D4", "program": "our DFT code", "structure_from": "r²SCAN+D4", "calculation": "lattice dynamics at Γ", "qualified_as": {"highest phonon at Γ with LO–TO splitting": "the same as without the splitting, since it is a metal in r²SCAN+D4"}, "values": {"highest phonon at Γ without LO–TO splitting": 604, "highest phonon at Γ with LO–TO splitting": 604}, "vCPU_hours": 0.33, "longest_run": "Our DFT code, r²SCAN+D4 finite-difference Γ-point phonons with their ground state (8 atoms, 1,125 k-points): 74 s on 16 vCPUs (AMD EPYC)"}, {"method": "r²SCAN+rVV10", "program": "our DFT code", "structure_from": "r²SCAN+rVV10", "calculation": "lattice dynamics at Γ", "qualified_as": {"highest phonon at Γ with LO–TO splitting": "the same as without the splitting, since it is a metal in r²SCAN+rVV10"}, "values": {"highest phonon at Γ without LO–TO splitting": 606, "highest phonon at Γ with LO–TO splitting": 606}, "vCPU_hours": 0.5, "longest_run": "Our DFT code, r²SCAN+rVV10 finite-difference Γ-point phonons with their ground state (8 atoms, 1,125 k-points): 1.9 min on 16 vCPUs (AMD EPYC)"}, {"method": "r²SCAN, harmonic", "program": "our DFT code", "structure_from": "r²SCAN", "calculation": "harmonic phonons", "qualified_as": {"highest phonon at Γ with LO–TO splitting": "the same as without the splitting, since it is a metal in r²SCAN"}, "values": {"highest phonon at Γ without LO–TO splitting": 597, "highest phonon at Γ with LO–TO splitting": 597}, "vCPU_hours": 5.5, "longest_run": "Our DFT code, r²SCAN single point (16 atoms, 768 k-points): 2.1 min on 16 vCPUs (Intel Xeon)"}, {"method": "r²SCAN-L", "program": "VASP 6.6.1", "structure_from": "r²SCAN-L", "calculation": "lattice dynamics at Γ", "qualified_as": {"highest phonon at Γ with LO–TO splitting": "the same as without the splitting, since it is a metal in r²SCAN-L"}, "values": {"highest phonon at Γ without LO–TO splitting": 588, "highest phonon at Γ with LO–TO splitting": 588}}, {"method": "SCAN", "program": "VASP 6.6.1", "structure_from": "SCAN", "calculation": "lattice dynamics at Γ", "qualified_as": {"highest phonon at Γ with LO–TO splitting": "the same as without the splitting, since it is a metal in SCAN"}, "values": {"highest phonon at Γ without LO–TO splitting": 605, "highest phonon at Γ with LO–TO splitting": 605}}], "hybrid functionals": [{"method": "B3LYP", "program": "our DFT code", "structure_from": "B3LYP", "calculation": "lattice dynamics at Γ", "qualified_as": {"highest phonon at Γ with LO–TO splitting": "the same as without the splitting, since it is a metal in B3LYP"}, "values": {"highest phonon at Γ without LO–TO splitting": 585, "highest phonon at Γ with LO–TO splitting": 585}, "vCPU_hours": 7.8, "longest_run": "Our DFT code, B3LYP finite-difference Γ-point phonons with their ground state (8 atoms, 1,125 k-points): 15 min on 32 vCPUs (AMD EPYC)"}, {"method": "HSE06", "program": "our DFT code", "structure_from": "HSE06", "calculation": "lattice dynamics at Γ", "qualified_as": {"highest phonon at Γ with LO–TO splitting": "the same as without the splitting, since it is a metal in HSE06"}, "values": {"highest phonon at Γ without LO–TO splitting": 630, "highest phonon at Γ with LO–TO splitting": 630}, "vCPU_hours": 11, "longest_run": "Our DFT code, HSE06 finite-difference Γ-point phonons with their ground state (8 atoms, 1,125 k-points): 20 min on 32 vCPUs (Intel Xeon)"}, {"method": "HSE06+D3", "program": "our DFT code", "structure_from": "HSE06+D3", "calculation": "lattice dynamics at Γ", "qualified_as": {"highest phonon at Γ with LO–TO splitting": "the same as without the splitting, since it is a metal in HSE06+D3"}, "values": {"highest phonon at Γ without LO–TO splitting": 665, "highest phonon at Γ with LO–TO splitting": 665}, "vCPU_hours": 11, "longest_run": "Our DFT code, HSE06+D3 finite-difference Γ-point phonons with their ground state (8 atoms, 1,125 k-points): 20 min on 32 vCPUs (Intel Xeon)"}, {"method": "HSEsol", "program": "our DFT code", "structure_from": "HSEsol", "calculation": "lattice dynamics at Γ", "qualified_as": {"highest phonon at Γ with LO–TO splitting": "the same as without the splitting, since it is a metal in HSEsol"}, "values": {"highest phonon at Γ without LO–TO splitting": 646, "highest phonon at Γ with LO–TO splitting": 646}, "vCPU_hours": 9.1, "longest_run": "Our DFT code, HSEsol finite-difference Γ-point phonons with their ground state (8 atoms, 1,125 k-points): 17 min on 32 vCPUs (AMD EPYC)"}, {"method": "PBE0", "program": "our DFT code", "structure_from": "PBE0", "calculation": "lattice dynamics at Γ", "qualified_as": {"highest phonon at Γ with LO–TO splitting": "the same as without the splitting, since it is a metal in PBE0"}, "caution": "Some of these results are doubtful; see the notes after them.", "values": {"highest phonon at Γ without LO–TO splitting": 632, "highest phonon at Γ with LO–TO splitting": 632}, "vCPU_hours": 54, "longest_run": "Our DFT code, PBE0 finite-difference Γ-point phonons with their ground state (8 atoms, 1,125 k-points): 1.7 h on 32 vCPUs (AMD EPYC)", "notes_on_the_results": {"notes": ["The forces are far from proportional to the displacements, so these frequencies are rough."]}}, {"method": "r²SCAN0", "program": "our DFT code", "structure_from": "r²SCAN0", "calculation": "lattice dynamics at Γ", "qualified_as": {"highest phonon at Γ with LO–TO splitting": "the same as without the splitting, since it is a metal in r²SCAN0"}, "values": {"highest phonon at Γ without LO–TO splitting": 624, "highest phonon at Γ with LO–TO splitting": 624}, "vCPU_hours": 17, "longest_run": "Our DFT code, r²SCAN0 finite-difference Γ-point phonons with their ground state (8 atoms, 1,125 k-points): 31 min on 32 vCPUs (Intel Xeon)"}, {"method": "r²SCANh", "program": "our DFT code", "structure_from": "r²SCANh", "calculation": "lattice dynamics at Γ", "qualified_as": {"highest phonon at Γ with LO–TO splitting": "the same as without the splitting, since it is a metal in r²SCANh"}, "values": {"highest phonon at Γ without LO–TO splitting": 609, "highest phonon at Γ with LO–TO splitting": 609}, "vCPU_hours": 15, "longest_run": "Our DFT code, r²SCANh finite-difference Γ-point phonons with their ground state (8 atoms, 1,125 k-points): 28 min on 32 vCPUs (Intel Xeon)"}]}, "without_a_value": [{"methods": ["the dielectric response, on r²SCAN in our DFT code"], "why": "Our set-up doesn't run it: A permittivity needs an insulator, and this crystal has no gap, or almost none. That goes by its ground state in r²SCAN, and not by the real crystal."}, {"methods": ["the dielectric response, on HSE06 in our DFT code"], "why": "Our set-up doesn't run it: A permittivity needs an insulator, and this crystal has no gap, or almost none. That goes by its ground state in HSE06, and not by the real crystal."}, {"methods": ["the dielectric response, on HSE06+D3 in our DFT code"], "why": "Our set-up doesn't run it: A permittivity needs an insulator, and this crystal has no gap, or almost none. That goes by its ground state in HSE06+D3, and not by the real crystal."}, {"methods": ["the dielectric response, on HSEsol in our DFT code"], "why": "Our set-up doesn't run it: A permittivity needs an insulator, and this crystal has no gap, or almost none. That goes by its ground state in HSEsol, and not by the real crystal."}, {"methods": ["the dielectric response, on PBE0 in our DFT code"], "why": "Our set-up doesn't run it: A permittivity needs an insulator, and this crystal has no gap, or almost none. That goes by its ground state in PBE0, and not by the real crystal."}, {"methods": ["the dielectric response, on B3LYP in our DFT code"], "why": "Our set-up doesn't run it: A permittivity needs an insulator, and this crystal has no gap, or almost none. That goes by its ground state in B3LYP, and not by the real crystal."}, {"methods": ["the dielectric response, on r²SCANh in our DFT code"], "why": "Our set-up doesn't run it: A permittivity needs an insulator, and this crystal has no gap, or almost none. That goes by its ground state in r²SCANh, and not by the real crystal."}, {"methods": ["the dielectric response, on r²SCAN0 in our DFT code"], "why": "Our set-up doesn't run it: A permittivity needs an insulator, and this crystal has no gap, or almost none. That goes by its ground state in r²SCAN0, and not by the real crystal."}, {"methods": ["the dielectric response, on LDA in our DFT code"], "why": "Our set-up doesn't run it: A permittivity needs an insulator, and this crystal has no gap, or almost none. That goes by its ground state in LDA, and not by the real crystal."}, {"methods": ["the dielectric response, on PBEsol in our DFT code"], "why": "Our set-up doesn't run it: A permittivity needs an insulator, and this crystal has no gap, or almost none. That goes by its ground state in PBEsol, and not by the real crystal."}, {"methods": ["the dielectric response, on RPBE in our DFT code"], "why": "Our set-up doesn't run it: A permittivity needs an insulator, and this crystal has no gap, or almost none. That goes by its ground state in RPBE, and not by the real crystal."}, {"methods": ["the dielectric response, on revPBE in our DFT code"], "why": "Our set-up doesn't run it: A permittivity needs an insulator, and this crystal has no gap, or almost none. That goes by its ground state in revPBE, and not by the real crystal."}, {"methods": ["the dielectric response, on BLYP in our DFT code"], "why": "Our set-up doesn't run it: A permittivity needs an insulator, and this crystal has no gap, or almost none. That goes by its ground state in BLYP, and not by the real crystal."}, {"methods": ["the dielectric response, on revPBE+D3 in our DFT code"], "why": "Our set-up doesn't run it: A permittivity needs an insulator, and this crystal has no gap, or almost none. That goes by its ground state in revPBE+D3, and not by the real crystal."}, {"methods": ["the dielectric response, on r²SCAN+rVV10 in our DFT code"], "why": "Our set-up doesn't run it: A permittivity needs an insulator, and this crystal has no gap, or almost none. That goes by its ground state in r²SCAN+rVV10, and not by the real crystal."}, {"methods": ["the dielectric response, on r²SCAN+D3 in our DFT code"], "why": "Our set-up doesn't run it: A permittivity needs an insulator, and this crystal has no gap, or almost none. That goes by its ground state in r²SCAN+D3, and not by the real crystal."}, {"methods": ["the dielectric response, on r²SCAN+D4 in our DFT code"], "why": "Our set-up doesn't run it: A permittivity needs an insulator, and this crystal has no gap, or almost none. That goes by its ground state in r²SCAN+D4, and not by the real crystal."}, {"methods": ["the dielectric response, on PBE in our DFT code"], "why": "Our set-up doesn't run it: A permittivity needs an insulator, and this crystal has no gap, or almost none. That goes by its ground state in PBE, and not by the real crystal."}, {"methods": ["the dielectric response, on PBE+D3 in our DFT code"], "why": "Our set-up doesn't run it: A permittivity needs an insulator, and this crystal has no gap, or almost none. That goes by its ground state in PBE+D3, and not by the real crystal."}]}